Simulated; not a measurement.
{"formula": "CuZnGe2O6", "space_group": "C2/c", "property": "relaxed structure and formation energy", "method": {"name": "r²SCAN", "program": "dft", "known_error": "On oxides and halides in our tests, it missed measured formation enthalpies by 0.07 eV per atom and volumes by 1% on average. Its competing phases and elements may have used any of our builds. Put on one zero, their energies agreed within 0.13 meV per atom in nine of ten, but about one magnetic run in fifty ended in another state."}, "notes": ["The hull is built from a list of measured and predicted phases of these elements, in the same method. Most of those were relaxed by a learned potential and then loosely by DFT, which in a few left the potential's cell as it was.", "In our tests the cohesive energies of 22 transition metals missed by 0.4 eV per atom on average, and a compound carries its elements' errors in proportion.", "A label such as O1 counts that element's sites, in the structure's order.", "The formation energy is relative to fcc Cu, hcp Zn, diamond Ge and O₂ molecules.", "r²SCAN can choose the wrong magnetic order, or give one to a crystal that really has none."], "caution": "Some of these results are doubtful; see the notes after them.", "values": {"formation_energy_eV_per_atom": -1.523, "energy_above_hull_meV_per_atom": 62, "cohesive_energy_eV_per_atom": 4.54, "band_gap_eV": 1.02, "gap_is_direct": false, "least_direct_gap_eV": 1.14, "density_g_per_cm3": 5.43, "volume_Å3_per_atom": 11.32, "magnetic_order": "antiferromagnetic", "kind_of_order_is_decided_in_this_method": true, "net_moment_μB_per_formula_unit": 0.0, "dimensions_of_bonding": 3, "is_polar": false, "nearest_neighbours_Å": {"Ge–O": 1.72, "Cu–O": 1.93, "Zn–O": 1.93}, "neighbours": {"Cu": "6 O (2 at 1.93, 2 at 2.14 and 2 at 2.27 Å) [CuO₆ octahedron, uneven bonds, angles 79 to 96°]", "Zn": "6 O (2 at 1.93, 2 at 2.13 and 2 at 2.46 Å) [ZnO₆ octahedron, uneven bonds, angles 85 to 97°]", "Ge": "4 O at 1.72 to 1.79 Å [GeO₄ tetrahedron, angles 105 to 117°]", "O1": "1 Ge at 1.76 Å, 2 Cu at 1.93 and 2.27 Å and 1 Zn at 2.13 Å", "O2": "1 Ge at 1.72 Å, 1 Zn at 1.93 Å and 1 Cu at 2.14 Å", "O3": "2 Ge at 1.78 and 1.79 Å (120° apart) and 1 Zn at 2.46 Å"}, "shortest_distances_of_other_pairs_Å": {"Cu–Zn": 2.99, "Ge–Ge": 3.09, "Cu–Cu": 3.12, "Zn–Ge": 3.23, "Cu–Ge": 3.25}, "lowest_mixture_of_other_formulas": [{"formula": "GeO2", "space_group": "P4_2/mnm", "share_of_atoms": 0.45, "formation_energy_eV_per_atom": -1.818, "structure_is_from": "the Materials Project"}, {"formula": "Zn2GeO4", "space_group": "P4_122", "share_of_atoms": 0.35, "formation_energy_eV_per_atom": -1.753, "structure_is_from": "Alexandria"}, {"formula": "CuO", "space_group": "C2/c", "share_of_atoms": 0.2, "formation_energy_eV_per_atom": -0.771, "structure_is_from": "the Materials Project"}], "energy_above_that_mixture_meV_per_atom": 62}, "structure": {"cell": {"a": 9.838, "b": 9.302, "c": 5.139, "beta": 105.72}, "sites": [["Cu", "4e", 0, 0.0956, 0.25], ["Zn", "4e", 0, 0.7392, 0.25], ["Ge", "8f", 0.2009, 0.4079, 0.2856], ["O", "8f", 0.1132, 0.0924, 0.6206], ["O", "8f", 0.1191, 0.2587, 0.1162], ["O", "8f", 0.1439, 0.4362, 0.582]], "relaxed_in": "r²SCAN", "before_relaxation": {"source": "a calculated one from the Alexandria database", "space_group": "C2/c", "cell": {"a": 10.247, "b": 9.596, "c": 5.429, "beta": 111.36}, "sites": [["Cu", "4e", 0, 0.1044, 0.25], ["Zn", "4e", 0, 0.7669, 0.25], ["Ge", "8f", 0.1986, 0.4113, 0.2523], ["O", "8f", 0.1137, 0.0881, 0.6236], ["O", "8f", 0.1216, 0.2525, 0.1158], ["O", "8f", 0.1402, 0.4515, 0.515]]}}, "notes_on_the_results": {"notes": ["DFT reaches this structure both by itself and after a learned potential has taken the relaxation's first steps. No distortion of lower symmetry was looked for, except any that an order of spins or orbitals brings, so the crystal may be unstable against one.", "Through its 6 O, Cu shares edges with 2 Cu and 3 Zn, and corners with 6 Ge. Through its 6 O, Zn shares edges with 3 Cu, and corners with 8 Ge. Through its 4 O, Ge shares corners with 3 Cu, 4 Zn and 2 Ge (Ge–O–Ge 120°).", "The Zn₂GeO₄ in the mixture lies 8 meV per atom below a measured form, which is in space group R-3 (COD 9014631).", "Another structure of this formula, one from the Materials Project in space group P2_1/c, lies 2 meV per atom above the crystal, which counts as a tie, and its volume is about 3% larger.", "The band gap is indirect, from the zone-boundary point k = (1, 0, 0) to the zone-boundary point k = (0, 0, 0.5). The least direct gap lies at a point near k = (0.33, 0, 0.33). Here k is in the reciprocal axes of the conventional cell.", "Without a U, the gap in r²SCAN of a compound with moments on an open d shell can be several times too narrow."]}, "run_times": {"relaxation_and_ground_state": ["The learned potential PET-MAD, first guess at the structure, which DFT may not use (20 atoms): 12 s on 4 vCPUs (AMD EPYC).", "r²SCAN single point, 3 runs (20 atoms): from 14 s (90 k-points, light settings) to 23 s (40 k-points, spin-polarised) on 4 vCPUs (AMD EPYC), summing to 59 s.", "r²SCAN single point, 23 runs (spin-polarised): from 6 s (20 atoms, 96 k-points, light settings) to 29 s (40 atoms, 72 k-points, light settings) on 16 vCPUs (AMD EPYC), summing to 6.8 min.", "r²SCAN relaxation, 5 runs (20 atoms, spin-polarised): from 9 s (45 k-points, 2 steps) to 29 s (40 k-points, 10 steps) on 16 vCPUs (AMD EPYC), summing to 93 s.", "r²SCAN single point with band energies, 2 runs (20 atoms, 180 k-points, spin-polarised): 40 s (bands at 63 k-points) and 51 s (bands at 106 k-points) on 16 vCPUs (AMD EPYC).", "Together these used 2.7 vCPU-hours."]}}